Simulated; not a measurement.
{"formula": "TlCuRhBr6", "space_group": "C2", "property": "magnetic ground state among collinear orders", "method": {"name": "r²SCAN+rVV10", "program": "dft", "known_error": "On insulators without a U in our tests, it told rightly whether a magnet has a net moment or is an antiferromagnet in 124 of 135, missed measured ordered moments by 0.4 μB on average, and gave an order to 9 of 22 that really have none. Its competing phases and elements may have used any of our builds. Put on one zero, their energies agreed within 0.13 meV per atom in nine of ten, but about one magnetic run in fifty ended in another state."}, "notes": ["The moments are spins alone, and a site's is that within a sphere whose radius is about 0.4 of its atom's shortest bond.", "A label such as Br3 counts that element's sites, in the structure's order.", "The values with spin–orbit coupling rest on a further run, with no atom moved and the spins started along c. All the others leave it out.", "r²SCAN binds monovalent Cu in halides too weakly against divalent Cu and the metal, by 0.3 to 0.5 eV for each Cu atom in our tests against measurement. So it makes the real CuCl, CuBr and CuI unstable, and halides with less Cu too stable.", "Without a U, the gap in r²SCAN+rVV10 of a compound with moments on an open d shell can be several times too narrow."], "caution": "Some of these results are doubtful; see the notes after them.", "values": {"magnetic_order": "antiferromagnetic", "kind_of_order_is_decided_in_this_method": false, "net_moment_μB_per_formula_unit": 0.0, "site_moments_μB": {"Cu": [0.48, -0.48], "Br3": [0.04, -0.04], "Br2": [0.08, -0.08]}, "with_spin_orbit": {"sizes_of_spin_moments_μB": {"Cu": 0.48}}, "without_it_on_the_same_k_points": {"sizes_of_spin_moments_μB": {"Cu": 0.48}}, "list_of_orders_from_another_structure_or_filling": [{"order": "parallel spins", "energy_meV_per_magnetic_atom": 0}, {"order": "spins opposed in none of the Cu–Cu pairs at 6.54 Å and half at 7.03 Å", "energy_meV_per_magnetic_atom": 9.8}, {"order": "the ground state's order (spins opposed in 2/3 of the Cu–Cu pairs at 6.54 Å and none at 7.03 Å)", "energy_meV_per_magnetic_atom": 10.2}, {"order": "spins opposed in 2/3 of the Cu–Cu pairs at 6.54 Å and all at 7.03 Å", "energy_meV_per_magnetic_atom": 14.4}]}, "structure": {"cell": {"a": 6.452, "b": 11.481, "c": 7.088, "beta": 90.87}, "sites": [["Tl", "2a", 0, 0, 0], ["Cu", "2b", 0, 0.3328, 0.5], ["Rh", "2b", 0, 0.6707, 0.5], ["Br", "4c", 0.1412, 0.5132, 0.302], ["Br", "4c", 0.1851, 0.8202, 0.3085], ["Br", "4c", 0.1933, 0.1856, 0.2838]], "relaxed_in": "r²SCAN+rVV10", "starting_structure": "a calculated one from the Alexandria database"}, "ground_state": {"method": "r²SCAN+rVV10", "program": "dft", "energy_above_hull_meV_per_atom": 66}, "notes_on_the_results": {"notes": ["The lowest orders lie so close that the rougher and the final runs rank them differently, so the kind of order isn't decided.", "By their coarse meshes of k-points, the list's energies can be several meV off.", "The runs in the list of orders had another structure, spin state or filling of the orbitals than the ground state, so their energies don't measure the coupling of its spins.", "The crystal's relaxation began in space group P312 with 9 atoms in the primitive cell, and didn't keep that symmetry.", "Spins are parallel out to 6.45 Å, and opposed in all of the Cu–Cu pairs at 6.59 Å and in none at 7.09 Å. The spins form alternating (010) layers, 5.7 Å apart. With its spins parallel, the net moment is 1.00 μB per formula unit, which counts the spin outside the spheres too.", "This is the lowest state found from 14 collinear starts. The list's distances and energies, per Cu, are from rougher runs with fewer k-points, on the structure to which parallel spins first relaxed. With the two compared states relaxed and with the full k-points, this state lies 1.5 meV per Cu below parallel spins. The list leaves out further states, from +21 up.", "This order ends lower than in the list, after a relaxation that strains the crystal by up to 1.6% and shifts atoms by up to 0.10 Å.", "Parallel spins gain 56 meV per Cu on leaving the crystal's symmetry, under which the electrons share a degenerate level's orbitals equally. That comes from filling some of those orbitals rather than others, together with the distortion, and mostly from the filling if the atoms hardly move. The comparison of the orders allows for it."]}}